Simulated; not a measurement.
{"material": "Au/Ru", "family": "boundaries between two metals", "design": {"metal": "Au", "partner": "Ru"}, "subject": "The boundary between the closest-packed planes of two metals", "method": "The DFT code: r²SCAN with PAW at 420 eV and Gaussian smearing of 0.2 eV, extrapolated to none, with Fe, Co and Ni ferromagnetic. A periodic stack has five closest-packed layers of each metal, in the smallest cell of any rotation that matches within 3%, or else 5%. The learned potential PET-OMat picks the best of 16 translations and sets the stack's period, and DFT then relaxes the atoms. Co is fcc. The clean faces are slabs of eight layers.", "check_against_measurements": {"summary": "Seven pairs were compared with values from hot multilayers and particles: Ag/Ni (0.76 J/m² for epitaxial layers, Josell 1993, or 0.44, Lewis 2000, while ours is turned by 30°), Ag/Co and Ag/Fe (An 2002 and 2003), Al/Pb (Shi 2002), Cu/Co (Watanabe 2008), Cu/Fe (0.52 to 3.3, Monzen 2002 and others) and Cu/Mo (only the geometric mean of an estimate of 0.5 to 2.0, Yeom 2024). The change between two pairs was 0.19 J/m² off, against 0.51 for predicting no change, but for the two pairs that were measured lowest, ours were 4.0 and 2.1 times the values for the same planes. No pair with Au or an hcp metal was checked, and nor was the work of separation.", "properties": {"energy of the boundary between the two metals": {"bar": "missed, with an error of 0.58 in the logarithm of the ratio between two pairs, against a bar of 0.45 and 1.07 for predicting no change, though it met an easier bar of 0.30 J/m² in their difference", "least_change_taken_as_resolved": "0.3 J/m²"}}}, "limits": "The boundary is abrupt, clean and at 0 K, and whether the two metals would mix or react there isn't tested. Its rotation is the one that gives a small cell, which needn't be the lowest in energy, and a real film may choose another. The result is the mean of the stack's two boundaries.", "values": [{"property": "energy of the boundary between the two metals", "value": 1.056, "unit": "J/m²"}, {"property": "work of separation", "value": 2.662, "unit": "J/m²"}], "report": "Au is fcc, with neighbours 2.916 Å apart in its (111) plane, whose clean face costs 0.87 J/m².\nRu is hcp, with neighbours 2.704 Å apart in its (0001) plane, whose clean face costs 2.85 J/m².\nThe joint's cell sets 13 Au against 16 Ru in each of five layers. To fit, their closest-packed rows are turned 14° apart, and they share a mismatch of 2.8%. The learned potential PET-OMat found and first relaxed its structure, and r²SCAN in the DFT code relaxed its atoms further if its forces asked for that. The stack's period is the potential's, and DFT's stress corrects the energy for it.\nAt 0 K the boundary costs 1.06 J/m² over the equally strained crystals. Parting it into the two unstrained, clean faces takes 2.66 J/m².", "cells": [{"cell": "periodic stack of the two metals", "k_mesh": [4, 4, 2], "energy_eV": -1326869.851410551, "stress_GPa": [[-3.7548, -0.0495, 0.0169], [-0.0495, -3.7448, -0.0103], [0.0169, -0.0103, -0.7367]], "total_site_moment_bohr_magnetons": 0.0, "start_made_by": "relaxation in the learned potential PET-OMat", "start_angstrom": {"symbols": ["Au", "Au", "Au", "Au", "Au", "Au", "Au", "Au", "Au", "Au", "Au", "Au", "Au", "Au", "Au", "Au", "Au", "Au", "Au", "Au", "Au", "Au", "Au", "Au", "Au", "Au", "Au", "Au", "Au", "Au", "Au", "Au", "Au", "Au", "Au", "Au", "Au", "Au", "Au", "Au", "Au", "Au", "Au", "Au", "Au", "Au", "Au", "Au", "Au", "Au", "Au", "Au", "Au", "Au", "Au", "Au", "Au", "Au", "Au", "Au", "Au", "Au", "Au", "Au", "Au", "Ru", "Ru", "Ru", "Ru", "Ru", "Ru", "Ru", "Ru", "Ru", "Ru", "Ru", "Ru", "Ru", "Ru", "Ru", "Ru", "Ru", "Ru", "Ru", "Ru", "Ru", "Ru", "Ru", "Ru", "Ru", "Ru", "Ru", "Ru", "Ru", "Ru", "Ru", "Ru", "Ru", "Ru", "Ru", "Ru", "Ru", "Ru", "Ru", "Ru", "Ru", "Ru", "Ru", "Ru", "Ru", "Ru", "Ru", "Ru", "Ru", "Ru", "Ru", "Ru", "Ru", "Ru", "Ru", "Ru", "Ru", "Ru", "Ru", "Ru", "Ru", "Ru", "Ru", "Ru", "Ru", "Ru", "Ru", "Ru", "Ru", "Ru", "Ru", "Ru", "Ru", "Ru", "Ru", "Ru", "Ru", "Ru", "Ru", "Ru"], "cell": [[10.664872, 0.0, 0.0], [5.332436, 9.23605, 0.0], [0.073474, 1.152676, 22.722784]], "positions": [[13.333824, 8.673668, 0.039278], [11.814351, 7.542682, 2.450347], [10.569127, 6.29039, 4.790419], [13.069955, 8.64941, 7.17769], [12.056227, 7.508713, 9.506267], [11.998202, 6.08166, 0.037591], [10.949514, 4.561294, 2.356515], [9.678125, 3.441239, 4.711344], [12.163662, 5.823483, 7.138765], [10.751904, 4.914658, 9.504761], [11.002625, 2.403106, -0.022296], [10.011506, 1.645772, 2.418421], [8.852544, 0.575215, 4.761518], [11.186028, 2.991888, 7.058991], [9.724026, 1.244775, 9.517679], [10.517518, 8.504379, 0.026137], [9.069732, 6.744884, 2.438475], [7.716136, 5.570598, 4.731389], [10.246819, 8.083753, 7.087781], [9.234604, 7.340883, 9.521676], [9.488995, 4.833868, -0.003836], [8.082195, 3.919281, 2.366184], [6.836442, 2.764537, 4.726022], [9.295304, 5.162167, 7.14697], [8.241195, 3.669689, 9.506356], [8.178981, 2.237864, -0.002694], [7.17941, 1.115476, 2.344858], [6.069236, -0.048862, 4.763528], [8.43819, 2.216899, 7.090692], [6.906546, 1.071686, 9.50826], [7.937429, 7.200465, -0.019523], [6.113676, 6.094246, 2.348229], [4.795687, 4.870878, 4.759394], [7.383228, 7.256101, 7.056471], [6.679057, 6.023717, 9.522051], [6.58649, 4.673056, -0.003416], [5.149534, 3.372082, 2.41459], [3.940763, 2.106023, 4.766771], [6.508606, 4.412326, 7.092978], [5.327362, 3.527481, 9.503999], [5.315259, 2.142168, -0.024701], [4.417633, 0.493503, 2.475512], [3.230241, -0.783716, 4.768501], [5.567809, 1.643806, 7.092097], [4.064751, 1.007228, 9.520177], [4.247083, 6.22027, 0.040196], [3.066072, 5.334051, 2.449974], [1.869978, 4.167137, 4.787438], [4.430954, 6.372746, 7.098279], [2.992823, 5.084108, 9.506062], [2.890494, 3.728355, 0.022838], [2.205208, 2.478359, 2.478676], [1.030296, 1.273721, 4.756401], [3.47727, 3.644487, 7.172099], [1.640323, 2.55611, 9.520562], [2.74772, 0.839052, 0.203609], [1.597207, -0.426938, 2.480536], [0.322148, -1.601631, 4.765689], [2.669628, 0.923109, 7.0456], [1.49885, -0.320927, 9.320447], [0.174624, -0.491078, 0.025461], [-1.310559, -1.142575, 2.452508], [-2.583996, -2.244763, 4.807107], [-0.165856, 0.021426, 7.0539], [-1.076571, -1.619021, 9.526252], [18.826862, 15.856804, 11.878883], [17.485752, 15.074894, 13.960128], [18.818278, 15.844973, 16.124295], [17.489841, 15.079686, 18.268551], [18.827365, 15.829147, 20.37212], [17.494176, 13.521694, 11.876102], [16.155438, 12.770184, 13.971388], [17.487316, 13.538319, 16.111586], [16.151727, 12.777086, 18.257427], [17.520728, 13.537821, 20.319914], [16.181744, 11.226069, 11.919467], [14.815517, 10.468102, 13.991695], [16.151635, 11.230596, 16.123872], [14.819345, 10.458341, 18.277074], [16.167126, 11.230418, 20.326514], [14.831322, 8.925544, 11.928756], [13.485148, 8.149376, 13.979595], [14.816119, 8.919097, 16.136329], [13.485835, 8.146087, 18.287876], [14.827672, 8.929251, 20.375537], [16.137035, 15.842802, 11.878251], [14.816196, 15.07203, 13.975802], [16.152714, 15.841637, 16.117208], [14.812938, 15.073301, 18.273389], [16.163278, 15.848134, 20.329877], [14.826575, 13.539622, 11.914918], [13.477859, 12.763812, 13.971514], [14.818415, 13.535879, 16.120065], [13.490332, 12.771445, 18.275843], [14.836914, 13.536195, 20.357618], [13.501637, 11.227384, 11.885138], [12.157452, 10.461497, 13.973312], [13.486843, 11.228458, 16.127989], [12.157051, 10.44874, 18.272711], [13.486961, 11.21322, 20.332492], [12.154185, 8.906295, 11.917296], [10.822308, 8.1405, 13.975122], [12.155079, 8.915538, 16.130953], [10.819788, 8.144738, 18.272747], [12.138413, 8.914696, 20.373706], [13.471752, 15.85005, 11.925491], [12.142204, 15.064557, 13.989789], [13.48331, 15.839006, 16.125483], [12.156284, 15.065877, 18.27807], [13.477065, 15.853817, 20.35943], [12.143852, 13.546269, 11.884165], [10.825267, 12.756808, 13.969344], [12.154265, 13.531789, 16.124184], [10.830589, 12.759694, 18.259726], [12.148667, 13.517273, 20.359625], [10.815188, 11.209535, 11.883172], [9.499738, 10.450067, 13.986687], [10.824627, 11.223015, 16.122247], [9.490019, 10.447313, 18.253698], [10.807192, 11.191647, 20.321801], [9.472005, 8.888609, 11.920077], [8.154913, 8.138355, 13.992345], [9.487592, 8.911463, 16.123944], [8.145844, 8.138364, 18.262044], [9.476783, 8.924451, 20.32617], [10.803706, 15.868602, 11.922252], [9.480363, 15.074725, 13.975709], [10.81875, 15.840825, 16.129726], [9.48701, 15.072175, 18.27265], [10.809717, 15.846943, 20.332173], [9.47998, 13.537035, 11.914667], [8.1565, 12.764043, 13.972986], [9.49171, 13.532818, 16.118494], [8.159371, 12.770802, 18.249791], [9.484919, 13.51839, 20.324159], [8.15384, 11.20823, 11.923749], [6.823187, 10.460785, 13.992094], [8.157542, 11.224591, 16.114], [6.813435, 10.458719, 18.253853], [8.154744, 11.225078, 20.274977], [6.818145, 8.914647, 11.972227], [5.477429, 8.147107, 13.996806], [6.81876, 8.914869, 16.13192], [5.479232, 8.146863, 18.274918], [6.801328, 8.943252, 20.324218]]}, "relaxed_by_dft_angstrom": {"symbols": ["Au", "Au", "Au", "Au", "Au", "Au", "Au", "Au", "Au", "Au", "Au", "Au", "Au", "Au", "Au", "Au", "Au", "Au", "Au", "Au", "Au", "Au", "Au", "Au", "Au", "Au", "Au", "Au", "Au", "Au", "Au", "Au", "Au", "Au", "Au", "Au", "Au", "Au", "Au", "Au", "Au", "Au", "Au", "Au", "Au", "Au", "Au", "Au", "Au", "Au", "Au", "Au", "Au", "Au", "Au", "Au", "Au", "Au", "Au", "Au", "Au", "Au", "Au", "Au", "Au", "Ru", "Ru", "Ru", "Ru", "Ru", "Ru", "Ru", "Ru", "Ru", "Ru", "Ru", "Ru", "Ru", "Ru", "Ru", "Ru", "Ru", "Ru", "Ru", "Ru", "Ru", "Ru", "Ru", "Ru", "Ru", "Ru", "Ru", "Ru", "Ru", "Ru", "Ru", "Ru", "Ru", "Ru", "Ru", "Ru", "Ru", "Ru", "Ru", "Ru", "Ru", "Ru", "Ru", "Ru", "Ru", "Ru", "Ru", "Ru", "Ru", "Ru", "Ru", "Ru", "Ru", "Ru", "Ru", "Ru", "Ru", "Ru", "Ru", "Ru", "Ru", "Ru", "Ru", "Ru", "Ru", "Ru", "Ru", "Ru", "Ru", "Ru", "Ru", "Ru", "Ru", "Ru", "Ru", "Ru", "Ru", "Ru", "Ru", "Ru"], "cell": [[10.664872, 0.0, 0.0], [5.332436, 9.23605, 0.0], [0.073474, 1.152676, 22.722784]], "positions": [[13.316306, 8.67516, 0.053319], [11.810369, 7.538874, 2.460455], [10.57122, 6.284515, 4.791489], [13.056289, 8.647874, 7.167773], [12.040203, 7.507202, 9.492725], [12.010474, 6.06829, 0.053654], [10.952152, 4.584961, 2.380178], [9.674411, 3.450253, 4.714185], [12.171528, 5.815212, 7.132933], [10.753446, 4.903306, 9.48578], [11.016869, 2.428663, -0.012514], [10.024455, 1.678177, 2.428273], [8.858459, 0.577364, 4.757799], [11.20155, 2.984316, 7.05413], [9.737842, 1.276075, 9.505378], [10.502961, 8.476757, 0.039661], [9.04796, 6.756203, 2.44981], [7.696738, 5.580471, 4.72323], [10.234178, 8.057258, 7.079697], [9.215812, 7.318427, 9.509556], [9.483225, 4.848339, 0.020832], [8.070811, 3.929375, 2.379379], [6.834027, 2.756075, 4.720551], [9.294738, 5.146164, 7.124999], [8.22483, 3.685744, 9.481456], [8.194511, 2.24188, 0.01816], [7.195008, 1.104497, 2.354886], [6.066683, -0.055777, 4.768419], [8.43985, 2.210841, 7.077336], [6.92616, 1.073114, 9.487903], [7.911095, 7.196367, -0.007556], [6.081065, 6.093259, 2.359421], [4.794092, 4.869041, 4.763059], [7.373591, 7.248445, 7.052504], [6.644108, 6.02053, 9.505844], [6.573998, 4.659569, 0.017721], [5.14644, 3.35019, 2.420371], [3.946577, 2.087965, 4.759731], [6.50489, 4.408935, 7.078462], [5.31776, 3.507102, 9.482577], [5.327579, 2.115914, -0.013643], [4.42261, 0.473723, 2.47863], [3.220247, -0.789193, 4.768794], [5.562271, 1.629136, 7.083302], [4.080936, 0.978259, 9.508944], [4.249418, 6.240087, 0.052907], [3.075156, 5.338081, 2.461028], [1.885185, 4.15962, 4.79422], [4.43425, 6.392439, 7.096997], [2.997245, 5.093901, 9.493419], [2.92029, 3.730347, 0.036938], [2.215395, 2.489819, 2.481536], [1.038303, 1.285122, 4.756542], [3.496072, 3.649933, 7.161464], [1.665719, 2.554653, 9.509118], [2.74696, 0.836957, 0.220651], [1.580216, -0.418696, 2.486918], [0.313479, -1.584484, 4.773588], [2.679935, 0.91768, 7.042747], [1.495142, -0.322278, 9.306906], [0.16234, -0.466819, 0.037053], [-1.31064, -1.121629, 2.45802], [-2.581963, -2.241574, 4.810569], [-0.171225, 0.039354, 7.052525], [-1.092004, -1.594583, 9.517409], [18.827778, 15.86106, 11.860791], [17.487525, 15.075477, 13.936376], [18.820246, 15.844277, 16.124112], [17.490568, 15.080884, 18.289369], [18.831172, 15.827034, 20.388498], [17.497826, 13.521094, 11.856108], [16.15652, 12.772542, 13.947038], [17.489298, 13.536097, 16.106896], [16.1527, 12.77992, 18.278084], [17.52697, 13.544396, 20.3361], [16.187825, 11.232983, 11.906591], [14.815701, 10.469827, 13.972683], [16.154531, 11.229688, 16.12333], [14.818266, 10.459736, 18.299834], [16.165177, 11.230813, 20.339362], [14.830356, 8.927166, 11.914063], [13.483988, 8.150009, 13.955769], [14.819233, 8.919551, 16.139378], [13.48626, 8.14459, 18.309739], [14.829287, 8.934709, 20.391905], [16.134752, 15.840704, 11.857676], [14.818368, 15.068813, 13.94952], [16.151601, 15.841168, 16.112321], [14.814641, 15.073322, 18.289173], [16.16559, 15.848195, 20.350551], [14.829514, 13.540601, 11.892523], [13.479959, 12.764124, 13.953391], [14.818688, 13.534834, 16.117936], [13.491401, 12.769755, 18.293798], [14.836599, 13.540602, 20.375109], [13.501757, 11.231102, 11.869305], [12.159258, 10.458662, 13.957597], [13.487233, 11.22794, 16.128697], [12.159565, 10.446426, 18.295959], [13.487938, 11.212244, 20.352917], [12.155935, 8.904834, 11.896654], [10.826003, 8.139235, 13.951788], [12.154441, 8.91561, 16.135552], [10.820335, 8.140591, 18.295156], [12.135419, 8.913628, 20.392575], [13.472986, 15.847122, 11.909505], [12.141661, 15.062273, 13.969081], [13.483243, 15.840105, 16.122134], [12.155762, 15.065093, 18.29482], [13.474113, 15.851069, 20.376637], [12.141564, 13.543006, 11.868274], [10.825391, 12.756033, 13.952528], [12.154415, 13.531477, 16.122776], [10.833379, 12.758563, 18.282443], [12.151961, 13.517693, 20.376649], [10.820081, 11.209652, 11.86807], [9.50406, 10.448855, 13.968044], [10.823977, 11.222488, 16.124068], [9.491882, 10.444662, 18.275706], [10.810101, 11.183511, 20.338088], [9.475243, 8.882065, 11.906755], [8.157579, 8.135166, 13.969159], [9.486661, 8.911725, 16.123499], [8.145636, 8.134997, 18.282514], [9.478495, 8.92267, 20.340313], [10.797938, 15.870335, 11.90752], [9.47961, 15.074373, 13.952236], [10.81995, 15.841833, 16.128823], [9.488682, 15.071958, 18.293928], [10.809258, 15.848645, 20.351523], [9.480252, 13.539099, 11.894621], [8.159894, 12.766288, 13.948587], [9.492192, 13.532228, 16.118392], [8.161317, 12.772496, 18.270074], [9.486705, 13.521275, 20.339584], [8.157223, 11.210662, 11.908207], [6.825783, 10.463014, 13.970137], [8.157816, 11.223836, 16.110686], [6.812568, 10.458853, 18.274654], [8.156422, 11.225108, 20.295474], [6.820747, 8.915297, 11.951969], [5.475329, 8.14751, 13.974868], [6.82014, 8.916169, 16.134502], [5.478218, 8.145093, 18.29566], [6.793837, 8.94497, 20.340897]]}}], "run_times": ["r²SCAN equation of state in the DFT code (1 atoms): 14 s on 16 vCPUs (Intel Xeon).", "r²SCAN lattice constants in the DFT code (2 atoms): 54 s on 16 vCPUs (Intel Xeon).", "search for the joint's structure with the learned potential PET-OMat (145 atoms): 47 s on 16 vCPUs (Intel Xeon).", "r²SCAN relaxation (145 atoms): 556 s on 60 vCPUs (AMD EPYC).", "r²SCAN energy of the strained crystal, 4 runs (1 atoms): 9 to 21 s each on 16 vCPUs (AMD EPYC, Intel Xeon).", "r²SCAN relaxation, 2 runs (8 atoms): 21 to 24 s each on 16 vCPUs (Intel Xeon)."]}